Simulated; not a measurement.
{"formula": "LaSb3Se6", "space_group": "P2_1/m", "property": "effective masses", "method": {"name": "r²SCAN+rVV10 without spin–orbit coupling or phonons, as the bare bands' conductivity masses, averaged over each edge's carriers at 300 K", "program": "The DFT code and BoltzTraP2 26.3.1", "known_error": "In our tests against HSE06 with spin–orbit coupling, r²SCAN's mean masses were 8% off for the electrons of 12 semiconductors and 13% off for the holes of nine, which were mostly too light."}, "notes": ["A carrier's mass is the harmonic mean over directions.", "The distance to the next band is the least at one k-point, among the states within 0.1 eV of the edge.", "Spin–orbit coupling on its heavy atoms can change the masses markedly.", "Coordinates of k are in the reciprocal axes of the conventional cell.", "The remaining notes are on the crystal's structure and ground state.", "Without spin–orbit coupling, a narrow gap in r²SCAN+rVV10 of a compound of Sb, Te, Hg or Tl can be too wide as well as too narrow."], "values": {"electron_mass_mₑ": 0.38, "electron_masses_by_direction_mₑ": {"along b": 0.2, "at 10° from [101]": 0.41, "at 10° from [10−1]": 3.1}, "electron_density_of_states_mass_mₑ": 0.57, "effective_density_of_conduction_states_at_300_K_per_cm3": 1.1e+19, "conduction_bottom_at": "zone-boundary point k = (0.5, 0, 0)", "distance_to_the_next_conduction_band_eV": 0.23, "hole_mass_mₑ": 1.2, "hole_masses_by_direction_mₑ": {"at 3° from the normal to the ab plane": 0.74, "along b": 1.1, "at 3° from a": 4.1}, "hole_density_of_states_mass_mₑ": 1.5, "effective_density_of_valence_states_at_300_K_per_cm3": 4.8e+19, "valence_top_at": "zone-boundary point k = (0, 0, 0.5)", "distance_to_the_next_valence_band_eV": 0.04}, "structure": {"cell": {"a": 12.134, "b": 4.048, "c": 12.12, "beta": 104.7}, "sites": [["La", "2e", 0.1874, 0.25, 0.0328], ["Sb", "2e", 0.3384, 0.25, 0.4347], ["Sb", "2e", 0.5984, 0.25, 0.1517], ["Sb", "2e", 0.9625, 0.25, 0.6946], ["Se", "2e", 0.1252, 0.25, 0.4639], ["Se", "2e", 0.2521, 0.25, 0.7936], ["Se", "2e", 0.5982, 0.25, 0.4157], ["Se", "2e", 0.6133, 0.25, 0.9392], ["Se", "2e", 0.776, 0.25, 0.7639], ["Se", "2e", 0.9669, 0.25, 0.1176]], "relaxed_in": "r²SCAN+rVV10", "starting_structure": "a calculated one from the Open Quantum Materials Database"}, "ground_state": {"method": "r²SCAN+rVV10", "program": "dft", "energy_above_hull_meV_per_atom": 10, "magnetic_order": "none"}, "run_times": {"this_property": ["r²SCAN+rVV10 single point with band energies, 6 runs (20 atoms, 48 k-points): from 21 s (bands at 30 k-points) to 68 s (bands at 320 k-points) on 16 vCPUs, summing to 5.0 min.", "BoltzTraP2, band interpolation and Boltzmann transport (20 atoms, 6 bands, 648 irreducible k-points): 14 s on 4 vCPUs (AMD EPYC).", "Together these used 80 vCPU-minutes."]}}